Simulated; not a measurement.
{"material": "amorphous In₁₉Te₈₁", "family": "infrared chalcogenide glasses", "design": {"base": "Te", "second": "In", "second_percent": 19, "third": null, "third_percent": 0, "fourth": null, "fourth_percent": 0}, "nominal_atomic_percent": {"In": 19.0, "Te": 81.0}, "method": "One cell of this glass. A learned potential (a NEP) made a melt of about 100 atoms at 1400 K. The DFT code then cooled it on r²SCAN+rVV10's own forces, from 1200 to 300 K at 14 K/ps under 0.3 GPa, at Γ, with large-core PAW datasets, a cutoff of 300 eV, a smearing of 0.15 eV, steps of 12 fs and a loose convergence of the electrons. It then relaxed the atoms and the volume at 0 K, with its usual datasets. One cell's values scatter about the glass's. The load was chosen to bring six trial glasses near their measured densities when a learned potential cooled them. So fast a quench leaves more disorder than a real glass has, and the composition may really crystallise or unmix. The DFT code calculated the cells in r²SCAN+rVV10 at Γ, without spin. A cell counts as relaxed if no force is over 0.15 eV/Å. A learned potential proposes how the ions follow a strain or a field, and directions in which it slides are pinned. That can leave one cell's modulus a fifth too high. The moduli are Voigt's averages, an upper bound. Neighbours are counted within 0.4 Å of the sum of their covalent radii but not across four-membered rings, and their means are over the atoms. The mean bond length averages each kind of bond's median. The formation energy is from the elements' crystals, in the same build and at the same cutoff but on their own k-meshes, with no correction. The electrons' responses are plain r²SCAN's. ε∞ and the Born charges are by perturbation theory, on a shifted 2×2×2 mesh. The spectrum is the DFT code's, of independent electrons on a 2×2×2 mesh, with the empty bands raised by HSE06's shift. Tauc's line is fitted where α is 100,000 to 400,000 per cm. The index is at 1550 nm, from that spectrum alone. The index leaves out the defects' absorption, below the Tauc gap or under 0.25 eV in r²SCAN. From that cut up to the foot of the range of Tauc's fit, or to 0.2 eV above the cut if that is higher, ε₂ is capped by a curve of Tauc's form, (1 − cut/E)², which is scaled to meet the spectrum there, so that ε₂ falls to zero with no step. That shape is a choice. The cut, and the share of ε₂ that the cap keeps, are the whole glass's. A nearly gapless cell's index can be a fifth from the others'. In plain r²SCAN this cell's gap is 0.68 eV at Γ, but 0.55 eV on the spectrum's mesh, so a gap at Γ overstates its band gap.", "check_against_measurements": "None of these values has been checked against measurements.", "atoms_in_the_cell": {"In": 18, "Te": 79}, "density_g_per_cm3": 5.78, "youngs_modulus_gpa": null, "mean_coordination": 2.763, "mean_bond_length_angstrom": 2.846, "formation_energy_ev_per_atom": -0.094, "static_dielectric_constant": 33.626, "refractive_index": 4.18, "tauc_gap_ev": 0.845, "bulk_modulus_gpa": null, "shear_modulus_gpa": null, "electronic_dielectric_constant": 15.83, "hse06_gap_between_levels_at_gamma_ev": 0.973, "failures": [], "structure_relaxed_by_dft": {"cubic_cell_side_angstrom": 15.168, "positions_angstrom": {"In": [[13.906, 3.695, 5.571], [1.398, 7.723, 14.173], [5.025, 9.026, 14.626], [4.953, 11.691, 6.523], [2.143, 13.585, 4.296], [7.245, 2.175, 7.29], [13.791, 7.989, 8.092], [9.765, 9.802, 0.362], [10.419, 0.246, 4.201], [6.113, 2.68, 3.684], [11.682, 14.473, 0.537], [8.611, 6.363, 13.883], [6.807, 6.131, 5.797], [5.663, 2.406, 13.557], [1.751, 14.392, 7.945], [14.434, 5.735, 1.259], [9.288, 12.461, 7.225], [14.008, 0.725, 11.137]], "Te": [[2.292, 8.773, 11.729], [2.013, 12.365, 0.175], [7.509, 4.566, 2.219], [15.067, 15.027, 5.958], [14.613, 3.499, 8.604], [8.959, 4.734, 4.628], [11.53, 6.283, 11.252], [1.347, 8.028, 7.539], [0.774, 11.222, 5.385], [5.15, 3.876, 6.094], [14.386, 1.371, 13.842], [12.946, 7.577, 3.929], [1.395, 4.862, 13.221], [7.563, 7.621, 8.051], [1.087, 3.63, 1.004], [4.068, 11.753, 2.798], [5.218, 10.945, 9.189], [11.523, 13.359, 5.782], [12.53, 5.57, 7.373], [12.016, 2.409, 10.171], [13.487, 8.176, 10.87], [6.065, 14.081, 9.948], [7.397, 5.136, 9.925], [1.109, 6.207, 10.622], [13.857, 7.917, 14.809], [10.489, 7.245, 5.881], [5.872, 6.664, 13.093], [3.354, 0.841, 13.854], [2.729, 4.359, 3.076], [10.764, 11.112, 2.677], [13.827, 4.09, 13.425], [5.976, 14.533, 1.588], [0.535, 7.648, 3.19], [7.608, 2.67, 11.502], [4.822, 4.774, 14.85], [10.565, 10.498, 8.783], [12.794, 13.323, 10.949], [8.746, 14.498, 9.13], [7.428, 11.919, 5.067], [4.987, 8.169, 8.976], [9.436, 8.065, 11.713], [2.097, 3.754, 7.563], [9.735, 7.183, 1.121], [7.668, 1.255, 0.233], [1.055, 2.202, 4.754], [11.83, 0.311, 8.193], [7.17, 10.929, 15.075], [4.082, 14.401, 6.251], [3.398, 9.886, 4.818], [13.999, 11.858, 8.867], [9.228, 3.878, 8.229], [5.443, 1.553, 9.429], [8.431, 14.493, 13.429], [13.734, 13.415, 2.933], [3.205, 7.856, 1.147], [7.083, 10.976, 12.215], [3.433, 4.97, 9.749], [11.285, 10.202, 13.122], [10.993, 0.363, 13.227], [11.351, 2.234, 6.235], [0.904, 14.493, 1.865], [14.747, 10.779, 2.915], [0.071, 12.984, 13.353], [9.432, 3.723, 13.523], [1.598, 11.873, 9.148], [9.609, 12.061, 11.605], [3.688, 10.989, 13.088], [5.709, 7.935, 3.919], [8.058, 9.508, 3.677], [12.007, 9.628, 6.543], [13.044, 11.969, 14.865], [2.772, 14.356, 11.749], [1.486, 6.07, 5.507], [4.148, 1.397, 2.187], [12.521, 4.892, 3.191], [1.489, 1.116, 10.098], [12.167, 1.432, 2.356], [7.637, 0.581, 4.984], [9.425, 13.425, 1.977]]}}, "notes_on_the_results": {"why_null": "Values of youngs_modulus_gpa, bulk_modulus_gpa and shear_modulus_gpa that aren't known to be sound are left out."}, "run_times": ["melt and quench on a learned NEP in LAMMPS, and an anneal on PET-MAD-S 1.6, of which only 4 hot melts are used here, 6 runs (97 to 104 atoms): 622 to 675 s each on 4 vCPUs (AMD EPYC).", "r²SCAN+rVV10 dynamics in the DFT code, for one of a quench's four stages, 16 runs (97 to 104 atoms): 151 to 252 s each on one H100.", "r²SCAN+rVV10 relaxation, 4 runs (97 to 104 atoms): 129 to 179 s each on 8 vCPUs (AMD EPYC, Intel Xeon).", "r²SCAN optical spectrum and HSE06 levels in the DFT code, 4 runs (97 to 104 atoms): 181 to 542 s each on 16 vCPUs (AMD EPYC, Intel Xeon).", "r²SCAN+rVV10 elastic constants in the DFT code, with the ions' moves proposed by the learned potential PET-MAD-S 1.6, 4 runs (97 to 104 atoms): 261 to 750 s each on 16 vCPUs (AMD EPYC, Intel Xeon).", "r²SCAN response to a field in the DFT code, 4 runs (97 to 104 atoms): 24 to 42 s each on one H100.", "r²SCAN+rVV10 force constants in the DFT code, along moves proposed by the learned potential PET-MAD-S 1.6, 4 runs (97 to 104 atoms): 169 to 301 s each on 16 vCPUs (AMD EPYC, Intel Xeon)."]}